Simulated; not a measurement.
{"formula": "UCo4Sn", "space_group": "F-43m", "property": "optical response and colour of a metal", "method": {"name": "r²SCAN", "program": "dft", "known_error": "In our tests on 21 metals, its reflectance near 633 nm missed the measured one by 4 percentage points in the median, but by 19 to 28 in copper, TiN and AuAl₂, and in an earlier test by 38 in VN."}, "notes": ["The spectrum is that of independent particles, without local fields or spin–orbit coupling. The free electrons' damping isn't calculated, but taken as 0.1 eV. The transitions between bands are smeared by 0.1 eV, and their lifetimes, which would smooth peaks and dips, are left out.", "A reflectance is a flat surface's at normal incidence, and the colour is that of its mirror reflection in daylight. They and ε are means over polarisations. The film is free-standing and has that mean ε, and the sunlight is AM1.5G. The sphere is far smaller than the wavelength, and a value for a range is a mean over photon energy. The dip is the lowest clear local minimum from 390 to 750 nm, and its place is only rough.", "These are the figures of the magnetic order that is given, and can change much with that order. The plasma energy and colour can be far off if the moments are false. Correlation, which makes the electrons of a narrow f band heavier, is left out, so the real plasma energies are probably lower. r²SCAN misplaces the f levels of uranium, so the transitions from or to them are unreliable.", "The lowest plasmon is taken as the first energy at which ε₁ rises through zero with an ε₂ under 2, or under 5 if that zero is sharp. The strongest peak of energy loss can lie far higher. Over 8 eV ε₁ often grazes zero, so the plasmon can be many eV wide, and another zero could have counted. Its energy hasn't been tested against measurement.", "The remaining notes are on the crystal's structure and ground state.", "r²SCAN puts the magnetic metals Cr, Fe and Co too low in energy beside many of their compounds, so one that has been made can seem unstable, most of all where that element is among its competing phases.", "A partly filled 5f shell has several states in r²SCAN, and a calculation can end in one that is up to 0.1 eV per atom above the lowest, with another gap and another ranking of the magnetic orders. In our tests, r²SCAN's volumes for metals with moments on uranium ran from 4% too small to 7% too large.", "DFT can miss strong correlation in the 5f bands of uranium, so the real states at the Fermi level may be quite different.", "r²SCAN can give a metal moments that are too large, or that the real one lacks, and can choose the wrong order."], "caution": "The crystal's structure or ground state is in some doubt; see the notes after the results.", "structure": {"cell": {"a": 7.051}, "sites": [["U", "4a", 0, 0, 0], ["Co", "16e", 0.6255, 0.6255, 0.6255], ["Sn", "4c", 0.25, 0.25, 0.25]], "relaxed_in": "r²SCAN", "starting_structure": "a calculated one from the Materials Project"}, "values": {"unscreened_plasma_energy_of_free_electrons_eV": 1.21, "lowest_plasmon_eV": 16.01, "interband_onset_eV": null, "reflectance_percent": {"450 nm": 54, "550 nm": 56, "633 nm": 62, "650 nm": 63}, "permittivity_at_633_nm": {"ε1": -1.1, "ε2": 33}, "dip_in_reflectance": {"wavelength_nm": 490, "reflectance_percent": 53}, "interband_ε2": {"0.5 eV": 31, "0.75 eV": 42, "1 eV": 42, "1.25 eV": 41, "1.5 eV": 39, "2 eV": 31, "3 eV": 23, "5 eV": 12}, "plasmonic_quality_−ε1/ε2_at_633_nm": 0.03, "colour_CIELAB": {"L*": 80, "a*": 4, "b*": 3, "C*": 5}, "sunlight_absorbed_by_an_opaque_piece_percent": 41, "daylight_through_a_10_nm_film_percent": 17, "absorption_of_a_small_sphere_in_water_um2_per_um3": {"400 to 700 nm": 10, "700 to 1350 nm": 2.8}, "mean_interband_ε2_from_800_to_2500_nm": 42}, "ground_state": {"method": "r²SCAN", "program": "dft", "energy_above_hull_meV_per_atom": 98, "magnetic_order": "ferrimagnetic"}, "notes_on_the_results": {"notes": ["The mean ε₁ first rises through zero at 2.29 eV, but with an ε₂ of 23 that is too damped to count as a plasmon. The lowest zero that is sharp, or has little loss, is the plasmon at 16.01 eV.", "Up to 8 eV, the mean ε₂ of the transitions between bands has a local peak of 48 at 1.4 eV. It is already over 1 at 0.3 eV, the lowest energy that is looked at, so no onset is given. A clear window, in which it stays under 1 just above the plasmon, is looked for only where the plasmon lies under 5 eV.", "The absorption of a small sphere of it in water has no strong, clear peak between 0.5 and 5 eV, but rises to 45 μm² per μm³ by 5 eV. The sphere's plasmon needs ε₁ near −3.5 and a small ε₂.", "The remaining notes are on the crystal's structure and ground state.", "The ground state's moments on uranium are the spins alone, without the orbital moments that spin–orbit coupling brings. The real moments on uranium, and their order, may be quite different, and in many such metals they vanish."]}, "run_times": {"this_property": ["r²SCAN single point with independent-particle optics (6 atoms, 1,024 k-points, 60 empty bands, spin-polarised): 14 min on 4 vCPUs (AMD EPYC)."]}}